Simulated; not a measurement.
{"material": "amorphous Zr₇₁Sr₂₀Hf₉ oxide", "family": "amorphous high-κ oxides", "design": {"base": "Zr", "second": "Sr", "second_percent": 20, "third": "Hf", "third_percent": 9, "fourth": null, "fourth_percent": 0, "nitrogen": 0}, "nominal_atomic_percent": {"Hf": 3.21, "O": 64.29, "Sr": 7.14, "Zr": 25.36}, "method": "One cell of this glass, which learned potentials quenched from the melt and DFT then relaxed. One cell's values scatter about the glass's. Springs kept the hot anions from pairing. So fast a quench leaves more disorder than a real glass has, and the composition may really crystallise or unmix. VASP then calculated the cells in r²SCAN+rVV10 at one k-point, without spin. A cell counts as relaxed if no force is over 0.15 eV/Å. A learned potential proposes how the ions follow a strain or a field, and directions in which it slides are pinned. That can leave one cell's modulus a fifth too high. The moduli are Voigt's averages, an upper bound. Neighbours are counted within 1.32 times the cation's usual distance to its three nearest anions, and their means are over the cations. The mean bond length averages each kind of bond's median. The formation energy is from the elements' crystals and molecules, whose runs had their own cutoff and k-meshes, with no correction. The electrons' responses are plain r²SCAN's. The spectrum is of independent electrons on a finer mesh, with the empty bands raised by HSE06's shift. Tauc's line is fitted where α is 30,000 to 200,000 per cm, and no gap is given where it ends well below the cells' lowest transitions. The index is at 633 nm, from ε∞ in a finite field, with that spectrum's dispersion.", "check_against_measurements": {"summary": "Against measurements on dense films and bulk glasses of oxides and oxynitrides, this method's mean error, and its root-mean-square error in a change, were: density 1% low and 5% (45 cases); Young's modulus 18% low and 21% (29 cases); index 1% high and 3% (34 cases); dielectric constant κ 3% low and 37% (76 cases); Tauc gap 13% low and 23% (31 cases, and 1 with no value). Over amorphous materials of all sorts, they were 1% high and 2% for 50 bond lengths, and 1% high and 13% for 53 coordination numbers. No formation energy or thermal conductivity was compared.", "properties": {"density": {"bar": "met", "least_change_taken_as_resolved": "12%"}, "Young's modulus": {"bar": "missed, with an error in a change of 21% (23% among films), against a bar of 11% and 64% for predicting no change", "least_change_taken_as_resolved": "26%"}, "refractive index": {"bar": "missed, with an error in a change of 4.1% among films, against a bar of 3.5% and 19% for predicting no change", "least_change_taken_as_resolved": "7%"}, "dielectric constant κ": {"bar": "missed, with an error in a change of 37% (45% among films), against a bar of 15% and 90% for predicting no change", "least_change_taken_as_resolved": "57%"}, "Tauc gap": {"bar": "missed, with an error in a change of 23%, against a bar of 9% and 39% for predicting no change", "least_change_taken_as_resolved": "26%"}, "mean bond length": {"bar": "missed, with an error in a change of 2.7% among films, against a bar of 2% and 22% for predicting no change", "least_change_taken_as_resolved": "4%"}, "mean coordination number": {"bar": "missed, with an error in a change of 13% (15% among films), against a bar of 10% and 69% for predicting no change", "least_change_taken_as_resolved": "17%"}}}, "known_limit": "In the comparison with measurements, five of nine films with much La or Zr had a calculated κ of 1.6 to 1.8 times the measured one, though two of LaLuO₃ had a third too little. So a rise in κ that comes from adding either may not be real.", "atoms_in_the_cell": {"Hf": 3, "O": 63, "Sr": 7, "Zr": 25}, "density_g_per_cm3": 5.414, "youngs_modulus_gpa": 116.964, "mean_coordination": 6.4, "mean_bond_length_angstrom": 2.214, "formation_energy_ev_per_atom": -3.621, "bulk_modulus_gpa": 108.729, "shear_modulus_gpa": 44.281, "failures": [], "structure_from_the_learned_potential": {"cubic_cell_side_angstrom": 11.105, "positions_angstrom": {"Hf": [[3.306, 1.849, 8.631], [6.386, 2.301, 10.488], [3.758, 2.372, 5.641]], "O": [[4.028, 10.701, 2.496], [4.732, 1.727, 0.727], [7.212, 8.517, 6.747], [4.708, 5.733, 9.945], [7.496, 7.575, 3.813], [4.509, 1.251, 7.056], [6.454, 6.19, 7.54], [9.788, 4.52, 2.607], [2.156, 7.89, 9.128], [2.447, 0.77, 5.153], [7.618, 3.768, 0.184], [9.631, 6.519, 8.41], [2.849, 7.008, 5.456], [0.851, 6.816, 7.21], [4.025, 0.148, 9.394], [4.64, 2.14, 3.799], [4.196, 4.683, 2.557], [1.178, 9.408, 5.099], [8.741, 9.035, 9.671], [6.014, 8.536, 9.282], [7.037, 10.612, 3.239], [5.388, 8.917, 4.885], [1.755, 6.252, 0.209], [1.343, 0.949, 2.769], [0.05, 8.164, 10.835], [1.126, 9.127, 2.456], [5.115, 6.012, 4.598], [1.951, 10.334, 0.252], [1.224, 3.755, 1.623], [7.062, 0.728, 9.527], [10.266, 5.701, 10.888], [10.387, 1.237, 5.186], [3.928, 8.65, 11.097], [10.132, 3.103, 10.296], [9.717, 1.844, 2.601], [7.888, 8.789, 1.078], [5.613, 3.55, 5.867], [7.853, 6.45, 10.304], [1.248, 4.746, 8.703], [5.85, 10.462, 0.755], [10.601, 1.072, 7.982], [7.773, 0.165, 5.686], [3.553, 3.691, 7.45], [10.046, 6.984, 5.04], [0.429, 4.399, 6.042], [1.723, 2.106, 9.884], [1.109, 6.301, 3.217], [9.583, 3.94, 7.903], [9.617, 11.1, 0.244], [4.066, 8.699, 7.361], [4.643, 3.025, 9.617], [7.309, 1.439, 1.088], [1.765, 2.06, 7.183], [7.234, 2.264, 3.565], [9.501, 9.72, 4.027], [7.198, 4.792, 2.841], [1.252, 10.081, 7.626], [7.022, 3.649, 8.823], [3.353, 7.6, 2.313], [9.895, 7.164, 2.235], [8.595, 4.835, 5.398], [3.91, 6.195, 7.56], [2.819, 4.167, 4.945]], "Sr": [[5.835, 10.542, 7.736], [11.062, 10.266, 9.633], [0.585, 3.002, 3.926], [3.313, 4.112, 0.362], [5.682, 8.442, 2.139], [0.313, 1.525, 0.774], [7.857, 2.62, 6.62]], "Zr": [[3.15, 6.109, 3.568], [4.236, 7.593, 9.341], [8.3, 3.147, 2.033], [10.955, 8.314, 3.784], [0.168, 2.844, 8.653], [8.66, 5.991, 3.71], [5.222, 4.646, 8.288], [5.758, 0.891, 2.465], [0.715, 0.478, 6.411], [7.828, 10.523, 11.05], [2.275, 10.638, 3.491], [8.775, 4.574, 9.743], [5.623, 4.075, 3.906], [2.092, 8.431, 6.891], [10.066, 5.576, 6.588], [9.205, 7.641, 0.248], [0.269, 5.419, 1.564], [2.031, 8.313, 0.781], [8.884, 0.593, 3.98], [5.194, 7.308, 6.134], [7.656, 7.624, 8.578], [2.246, 5.141, 6.682], [3.932, 10.847, 0.205], [0.622, 6.538, 9.432], [7.372, 9.305, 4.867]]}}, "structure_relaxed_by_dft": {"cubic_cell_side_angstrom": 11.082, "positions_angstrom": {"Hf": [[3.293, 1.837, 8.61], [6.372, 2.295, 10.448], [3.728, 2.371, 5.63]], "O": [[4.017, 10.704, 2.498], [4.725, 1.733, 0.718], [7.179, 8.499, 6.725], [4.717, 5.713, 9.912], [7.474, 7.555, 3.809], [4.504, 1.252, 7.037], [6.458, 6.175, 7.516], [9.771, 4.512, 2.587], [2.166, 7.869, 9.101], [2.433, 0.774, 5.148], [7.588, 3.77, 0.174], [9.604, 6.514, 8.389], [2.83, 6.993, 5.45], [0.836, 6.801, 7.205], [4.02, 0.143, 9.374], [4.639, 2.15, 3.813], [4.205, 4.674, 2.55], [1.169, 9.399, 5.098], [8.736, 9.015, 9.652], [6.02, 8.528, 9.277], [7.032, 10.603, 3.222], [5.369, 8.916, 4.857], [1.765, 6.232, 0.207], [1.314, 0.937, 2.789], [0.066, 8.143, 10.811], [1.121, 9.103, 2.452], [5.109, 6.008, 4.584], [1.943, 10.321, 0.256], [1.227, 3.743, 1.616], [7.047, 0.71, 9.506], [10.246, 5.688, 10.857], [10.339, 1.259, 5.18], [3.924, 8.633, 11.078], [10.111, 3.095, 10.281], [9.697, 1.845, 2.581], [7.853, 8.755, 1.071], [5.6, 3.584, 5.908], [7.835, 6.435, 10.281], [1.253, 4.727, 8.692], [5.836, 10.441, 0.777], [10.562, 1.062, 7.962], [7.743, 0.161, 5.688], [3.515, 3.677, 7.435], [10.023, 6.969, 5.033], [0.433, 4.379, 6.034], [1.717, 2.086, 9.868], [1.102, 6.271, 3.218], [9.567, 3.929, 7.886], [9.608, 11.043, 0.281], [4.074, 8.683, 7.35], [4.634, 3.014, 9.578], [7.294, 1.436, 1.074], [1.747, 2.043, 7.173], [7.226, 2.266, 3.568], [9.478, 9.711, 4.026], [7.183, 4.79, 2.821], [1.253, 10.065, 7.619], [7.014, 3.614, 8.795], [3.336, 7.59, 2.323], [9.879, 7.152, 2.229], [8.58, 4.806, 5.374], [3.918, 6.18, 7.538], [2.82, 4.168, 4.925]], "Sr": [[5.828, 10.528, 7.711], [11.028, 10.245, 9.609], [0.576, 3.01, 3.915], [3.319, 4.1, 0.357], [5.664, 8.397, 2.142], [0.318, 1.509, 0.781], [7.856, 2.593, 6.603]], "Zr": [[3.14, 6.086, 3.571], [4.248, 7.572, 9.326], [8.277, 3.146, 2.013], [10.92, 8.307, 3.779], [0.17, 2.832, 8.626], [8.645, 5.979, 3.691], [5.217, 4.611, 8.226], [5.736, 0.896, 2.459], [0.699, 0.465, 6.386], [7.805, 10.501, 11.043], [2.267, 10.604, 3.494], [8.755, 4.561, 9.723], [5.62, 4.078, 3.919], [2.094, 8.414, 6.892], [10.045, 5.564, 6.569], [9.187, 7.628, 0.24], [0.274, 5.409, 1.554], [2.027, 8.296, 0.777], [8.858, 0.61, 3.959], [5.205, 7.31, 6.118], [7.652, 7.613, 8.549], [2.238, 5.143, 6.673], [3.924, 10.823, 0.206], [0.623, 6.519, 9.41], [7.356, 9.307, 4.851]]}}, "run_times": ["melt and quench on the learned potential PET-MAD-S 1.6 (with VASP's single points, to correct its pressure), 6 runs (98 to 101 atoms): 7,107 to 9,900 s each on 4 vCPUs (AMD EPYC).", "r²SCAN+rVV10 relaxation in VASP, 6 runs (98 to 101 atoms): 303 to 739 s each on 16 vCPUs (AMD EPYC, Intel Xeon).", "r²SCAN response to a field in VASP, 4 runs (98 to 101 atoms): 1,187 to 2,457 s each on 16 vCPUs (AMD EPYC, Intel Xeon).", "r²SCAN+rVV10 force constants in VASP, 4 runs (98 to 101 atoms): 418 to 804 s each on 16 vCPUs (AMD EPYC, Intel Xeon).", "r²SCAN+rVV10 elastic constants in VASP, 6 runs (98 to 101 atoms): 769 to 1,696 s each on 16 vCPUs (AMD EPYC, Intel Xeon).", "HSE06 levels in VASP, 4 runs (98 to 101 atoms): 269 to 376 s each on 16 vCPUs (AMD EPYC).", "r²SCAN optical spectrum in VASP, 4 runs (98 to 101 atoms): 855 to 1,214 s each on 16 vCPUs (AMD EPYC)."]}